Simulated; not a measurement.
{"formula": "Ag2CrCl6", "space_group": "P-1", "property": "relaxed structure and formation energy", "method": {"name": "r²SCAN+U+rVV10 (U = 1 eV on Cr)", "program": "dft", "known_error": "On oxides and halides with a U in our tests, it missed measured formation enthalpies by 0.03 eV per atom and volumes by 2% on average. Its competing phases and elements may have used any of our builds. Put on one zero, their energies agreed within 0.13 meV per atom in nine of ten, but about one magnetic run in fifty ended in another state."}, "notes": ["A learned potential took the relaxation's first steps, and DFT finished it. No distortion of lower symmetry was looked for, except any that an order of spins or orbitals brings, so the crystal may be unstable against one.", "The hull is built from a list of measured and predicted phases of these elements, in the same method. Most of those were relaxed by a learned potential and then loosely by DFT, which in a few left the potential's cell as it was.", "The energies of the metals with a U, and of O₂, F₂ and Cl₂, each have a shift that is fitted to measured formation enthalpies.", "A label such as Cl1 counts that element's sites, in the structure's order.", "The formation energy is relative to fcc Ag, Cr's fitted energy and Cl₂'s fitted energy.", "r²SCAN+U+rVV10 can choose the wrong magnetic order, or give one to a crystal that really has none."], "caution": "Some of these results are doubtful; see the notes after them.", "values": {"formation_energy_eV_per_atom": -0.919, "energy_above_hull_meV_per_atom": 34, "band_gap_eV": 0.0, "states_at_fermi_level_per_eV_per_atom": 0.28, "unenhanced_sommerfeld_coefficient_mJ_per_K2_per_mol_of_atoms": 0.66, "density_g_per_cm3": 3.89, "volume_Å3_per_atom": 22.76, "magnetic_order": "antiferromagnetic", "kind_of_order_is_decided_in_this_method": false, "net_moment_μB_per_formula_unit": 0.0, "dimensions_of_bonding": 2, "is_polar": false, "nearest_neighbours_Å": {"Cr–Cl": 2.34, "Ag–Cl": 2.56}, "neighbours": {"Ag": "6 Cl at 2.56 to 2.85 Å [AgCl₆ octahedron, uneven bonds, angles 76 to 100°]", "Cr": "6 Cl (2 at 2.34, 2 at 2.35 and 2 at 2.39 Å) [CrCl₆ octahedron]", "Cl1": "1 Cr at 2.35 Å and 2 Ag at 2.58 and 2.85 Å", "Cl2": "1 Cr at 2.34 Å and 2 Ag at 2.56 and 2.85 Å", "Cl3": "1 Cr at 2.39 Å and 2 Ag at 2.60 and 2.61 Å"}, "shortest_distances_of_other_pairs_Å": {"Ag–Cr": 3.58, "Ag–Ag": 3.68}, "lowest_mixture_of_other_formulas": [{"formula": "CrCl3", "space_group": "R-3", "share_of_atoms": 0.444, "formation_energy_eV_per_atom": -1.428, "structure_is_from": "the Materials Project"}, {"formula": "Ag3Cl5", "space_group": "C2/m", "share_of_atoms": 0.296, "formation_energy_eV_per_atom": -0.551, "structure_is_by_analogy": true}, {"formula": "Ag3Cl4", "space_group": "P-1", "share_of_atoms": 0.259, "formation_energy_eV_per_atom": -0.596, "structure_is_by_analogy": true}], "energy_above_that_mixture_meV_per_atom": 34}, "structure": {"cell": {"a": 6.349, "b": 6.376, "c": 6.72, "alpha": 117.79, "beta": 91.53, "gamma": 116.81}, "sites": [["Ag", "2i", 0.325, 0.6614, 0.9903], ["Cr", "1a", 0, 0, 0], ["Cl", "2i", 0.106, 0.8832, 0.2541], ["Cl", "2i", 0.2086, 0.8282, 0.7497], ["Cl", "2i", 0.3689, 0.4486, 0.2265]], "relaxed_in": "r²SCAN+U+rVV10 (U = 1 eV on Cr)", "before_relaxation": {"source": "a calculated one, made by putting other elements into a structure from the Materials Project or the Crystallography Open Database and relaxing it with the learned potential PET-OMat", "space_group": "R-3", "cell": {"a": 6.598, "c": 18.029}, "sites": [["Ag", "6c", 0, 0, 0.3323], ["Cr", "3a", 0, 0, 0], ["Cl", "18f", 0.0023, 0.2923, 0.075]]}}, "notes_on_the_results": {"notes": ["The states at the Fermi level are averaged over about 0.1 eV. Its bands overlap so little that this average may be what gives it most of them, so they and the Sommerfeld coefficient are only rough.", "The crystal's relaxation began in space group R-3 with 9 atoms in the primitive cell, and didn't keep that symmetry.", "Through its 6 Cl, Ag shares edges with 3 Ag and 3 Cr. Through its 6 Cl, Cr shares edges with 6 Ag.", "The strongest bonds, judged by their lengths, form layers, and the shortest contact between those is Cl–Cl at 3.50 Å.", "Another structure of this formula, one from Alexandria in space group P2_1/c, is level with the crystal, and has nearly the same volume.", "The magnetic order is undecided, since the lowest states are too close to rank with confidence.", "Against the structure on which the magnetic orders were first compared, the lowest one's relaxation strains the crystal by up to 4.2% and shifts atoms by up to 0.11 Å.", "Occupations of the d shells' natural orbitals, out of 1 for each spin, with U = 1 eV on Cr: Cr, majority 0.99, 0.98 × 2, 0.38, 0.37 and minority 0.27, 0.25, 0.08 × 3.", "The electrons with a U may settle in several states, and this is the lowest that a search found in this cell.", "Any gap is under 0.05 eV, as the valence and conduction bands touch or nearly do. They are at most 0.02 eV apart.", "The crystal comes out as a metal with its U, which suits insulators: a U favours moments, and an order of charges or orbitals that would open a gap can be missed."]}, "run_times": {"relaxation_and_ground_state": ["r²SCAN+U+rVV10 single point, 4 runs (spin-polarised): from 3 s (9 atoms, 50 k-points) to 4 s (36 atoms, 45 k-points, light settings) on one H100 GPU, summing to 13 s.", "r²SCAN+U+rVV10 single point, 53 runs: from 8 s (9 atoms, 98 k-points, light settings) to 1.7 min (18 atoms, 64 k-points, spin-polarised, light settings) on 4 vCPUs, summing to 23 min.", "r²SCAN+U+rVV10 single point, 6 runs (spin-polarised, light settings): from 5 s (9 atoms, 4×4×4 k-mesh) to 22 s (36 atoms, 32 k-points) on 16 vCPUs, summing to 68 s.", "r²SCAN+U+rVV10 search for the lowest filling of the orbitals, 3 runs (spin-polarised, light settings): from 15 s (9 atoms, 16 k-points) to 39 s (18 atoms, 12 k-points) on 4 vCPUs, summing to 80 s.", "r²SCAN+U+rVV10 relaxation, 2 runs (9 atoms, spin-polarised): 34 s (6×6×6 k-mesh, 2 steps) and 57 s (200 k-points, 7 steps) on 4 vCPUs.", "r²SCAN+U+rVV10 relaxation, 7 runs (spin-polarised): from 18 s (9 atoms, 8×8×8 k-mesh, 2 steps) to 82 s (18 atoms, 108 k-points, 11 steps) on 16 vCPUs, summing to 5.5 min.", "r²SCAN+U+rVV10 relaxation, 2 runs (spin-polarised): 7 s (18 atoms, 256 k-points, 3 steps) and 9 s (9 atoms, 6×6×6 k-mesh, 12 steps) on one H100 GPU.", "r²SCAN+U+rVV10 single point with band energies, 2 runs (18 atoms, 256 k-points, spin-polarised): 55 s (bands at 53 k-points) and 71 s (bands at 304 k-points) on 16 vCPUs (AMD EPYC).", "Together these used 4.1 vCPU-hours and 28 s of an H100."]}}